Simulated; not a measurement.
{"formula": "Sr2ZnNpS5", "space_group": "Cmc2_1", "property": "relaxed structure and formation energy", "method": {"name": "r²SCAN", "program": "dft", "known_error": "On compounds of Pa to Cm in our tests, with or without rVV10, it missed over 50 measured formation enthalpies by 0.07 to 0.08 eV per atom and 147 volumes by 2.2% on average."}, "notes": ["A learned potential took the relaxation's first steps, and DFT finished it. No distortion of lower symmetry was looked for, except any that an order of spins or orbitals brings, so the crystal may be unstable against one.", "The values with spin–orbit coupling rest on a further run, with no atom moved and the spins started along c. All the others leave it out. With Pa to Cm we haven't tested the coupling's effect on the formation energy against measurement, and it can differ much between functionals and between programs.", "The hull is built from a list of measured and predicted phases of these elements, in the same method. Most of those were relaxed by a learned potential and then loosely by DFT, which in a few left the potential's cell as it was.", "In our tests the cohesive energies of Th to Cm missed by up to 1 eV per atom.", "A label such as Sr1 counts that element's sites, in the structure's order.", "Our list of phases has no other structure of this formula, so none was compared.", "A partly filled 5f shell has several states in r²SCAN, and a calculation can end in one that is up to 0.1 eV per atom above the lowest, with another gap and another ranking of the magnetic orders.", "The moments on neptunium are the spins alone, without the orbital moment, which opposes the spin and is usually as large or larger. The real moments on neptunium, and their order, may be quite different, or they may vanish.", "Neptunium has no stable isotope, so this crystal is radioactive.", "With spin–orbit coupling a gap in r²SCAN is usually too narrow, so it needn't be nearer the real one than the gap without.", "r²SCAN can choose the wrong magnetic order, or give one to a crystal that really has none."], "caution": "Some of these results are doubtful; see the notes after them.", "values": {"formation_energy_eV_per_atom": -1.933, "energy_above_hull_meV_per_atom": 17, "cohesive_energy_eV_per_atom": 4.62, "band_gap_eV": 1.25, "gap_is_direct": false, "least_direct_gap_eV": 1.27, "density_g_per_cm3": 4.88, "volume_Å3_per_atom": 24.11, "magnetic_order": "antiferromagnetic", "kind_of_order_is_decided_in_this_method": false, "net_moment_μB_per_formula_unit": 0.0, "formation_energy_with_spin_orbit_eV_per_atom": -1.93, "band_gap_with_spin_orbit_eV": 1.11, "dimensions_of_bonding": 3, "is_polar": true, "nearest_neighbours_Å": {"Zn–S": 2.25, "Np–S": 2.63, "Sr–S": 2.96}, "neighbours": {"Sr1": "8 S at 2.98 to 3.43 Å", "Sr2": "8 S (7 at 2.96 to 3.30 and 1 at 3.78 Å) [1 more S at 3.99 Å]", "Zn": "4 S (1 at 2.25, 2 at 2.37 and 1 at 2.51 Å) [ZnS₄, with angles of 97, 101 and 117°]", "Np": "6 S at 2.63 to 2.74 Å [NpS₆ octahedron, angles 85 to 96°]", "S1": "2 Zn at 2.37 Å (117° apart), 1 Np at 2.70 Å and 2 Sr at 3.27 and 3.78 Å", "S2": "2 Np at 2.72 Å (96° apart) and 3 Sr at 3.18 Å", "S3": "1 Zn at 2.51 Å, 2 Np at 2.74 Å and 3 Sr (1 at 3.30 and 2 at 3.43 Å)", "S4": "1 Np at 2.63 Å and 4 Sr (2 at 3.04 and 2 at 3.07 Å)", "S5": "1 Zn at 2.25 Å and 4 Sr (2 at 2.96 and 2 at 2.98 Å)"}, "shortest_distances_of_other_pairs_Å": {"Zn–Np": 3.47, "Sr–Zn": 3.85}, "lowest_mixture_of_other_formulas": [{"formula": "SrNp2S5", "space_group": "P2_1/c", "share_of_atoms": 0.444, "formation_energy_eV_per_atom": -2.049, "structure_is_by_analogy": true}, {"formula": "SrS", "space_group": "Fm-3m", "share_of_atoms": 0.333, "formation_energy_eV_per_atom": -2.464, "structure_is_from": "the Materials Project"}, {"formula": "ZnS", "space_group": "F-43m", "share_of_atoms": 0.222, "formation_energy_eV_per_atom": -0.982, "structure_is_from": "the Materials Project"}], "energy_above_that_mixture_meV_per_atom": 17}, "structure": {"cell": {"a": 4.026, "b": 17.343, "c": 12.432}, "sites": [["Sr", "4a", 0, 0.107, 0], ["Sr", "4a", 0, 0.1222, 0.3605], ["Zn", "4a", 0, 0.4462, 0.2468], ["Np", "4a", 0, 0.2047, 0.6624], ["S", "4a", 0, 0.0496, 0.6469], ["S", "4a", 0, 0.2899, 0.0157], ["S", "4a", 0, 0.309, 0.3103], ["S", "4a", 0, 0.3561, 0.6763], ["S", "4a", 0, 0.4976, 0.9099]], "relaxed_in": "r²SCAN", "before_relaxation": {"source": "a calculated one from the Alexandria database", "space_group": "Cmc2_1", "cell": {"a": 4.026, "b": 17.472, "c": 12.376}, "sites": [["Sr", "4a", 0, 0.108, 0], ["Sr", "4a", 0, 0.1215, 0.3639], ["Zn", "4a", 0, 0.444, 0.2425], ["Np", "4a", 0, 0.2062, 0.6639], ["S", "4a", 0, 0.053, 0.6401], ["S", "4a", 0, 0.2893, 0.0191], ["S", "4a", 0, 0.3077, 0.3103], ["S", "4a", 0, 0.3566, 0.6777], ["S", "4a", 0, 0.4993, 0.9079]]}}, "notes_on_the_results": {"notes": ["Through its 8 S, Sr1 shares faces with 3 Sr, edges with 3 Sr, 2 Zn and 3 Np, and corners with 4 Sr, 2 Zn and 3 Np. Through its 8 S, Sr2 shares faces with 3 Sr and 1 Np, edges with 3 Sr and 2 Np, and corners with 4 Sr, 5 Zn and 2 Np. Through its 4 S, Zn shares edges with 2 Sr and 2 Np, and corners with 7 Sr and 2 Zn (Zn–S–Zn 117°). Through its 6 S, Np shares a face with 1 Sr, edges with 5 Sr, 2 Zn and 2 Np, and corners with 5 Sr.", "The formation energy is relative to fcc Sr (ferromagnetic in r²SCAN, unlike the real metal; the moments lower that metal by about 8 meV per Sr atom), hcp Zn, α-Np and orthorhombic S₈.", "The magnetic order is undecided, since the lowest states are too close to rank with confidence.", "The gap depends on the order: in r²SCAN and on the same k-points, another state, with a net moment of 3.0 μB per formula unit, has a gap that is 0.10 eV narrower.", "Its gap is called direct or indirect in the zone of the magnetic cell, which is twice as large as the crystal's primitive cell and folds its bands. r²SCAN puts the filled 5f levels of neptunium too high and the empty ones too low, so the real gap may be much wider than r²SCAN's.", "Its band edges weren't searched for again with spin–orbit coupling, so its gap with that may be too wide."]}, "run_times": {"relaxation_and_ground_state": ["The learned potential PET-OMat, first guess at the structure, which DFT may not use (18 atoms): 10 s on 4 vCPUs (AMD EPYC).", "r²SCAN single point, 8 runs: from 43 s (18 atoms, 20 k-points, light settings) to 13 min (36 atoms, 10 k-points, spin-polarised, light settings) on 4 vCPUs (Intel Xeon), summing to 50 min.", "r²SCAN single point, 7 runs (spin-polarised): from 84 s (36 atoms, 12 k-points, light settings) to 7.5 min (72 atoms, 16 k-points, light settings) on 16 vCPUs (Intel Xeon), summing to 19 min.", "r²SCAN relaxation (18 atoms, 24 k-points, spin-polarised, 9 steps): 4.2 min on 16 vCPUs (Intel Xeon).", "r²SCAN single point with band energies, 4 runs (36 atoms, spin-polarised): from 2.5 min (8 k-points, bands at 15 k-points) to 8.8 min (60 k-points, bands at 32 k-points) on 16 vCPUs (Intel Xeon), summing to 24 min.", "r²SCAN+SOC single point with band energies (36 atoms, 8 k-points, bands at 15 k-points): 18 min on 16 vCPUs (Intel Xeon).", "Together these used 21 vCPU-hours."]}}